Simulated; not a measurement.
{"formula": "KSc5Se8", "space_group": "C2/m", "property": "electric field gradients and quadrupole couplings", "method": {"name": "r²SCAN+rVV10", "program": "dft", "known_error": "In our tests on 74 crystals, 83 quadrupole couplings of various elements lay typically 10% from the measured ones, and within 25% four times in five, though small ones can be far off."}, "notes": ["The gradients are for atoms at rest. Vzz is the tensor's principal value of largest size. A coupling is the size of eQVzz/h, for the isotope's tabulated quadrupole moment Q (Stone, IAEA, INDC(NDS)-0833, 2021). A site's number counts its element's sites in the structure's order.", "The remaining notes are on the crystal's structure and ground state.", "The gap in r²SCAN+rVV10 is typically 20 to 30% too narrow, by our tests."], "caution": "Some of these results are doubtful; see the notes after them.", "structure": {"cell": {"a": 19.856, "b": 3.87, "c": 9.479, "beta": 104.59}, "sites": [["K", "2a", 0, 0, 0], ["Sc", "2d", 0, 0.5, 0.5], ["Sc", "4i", 0.1551, 0, 0.4623], ["Sc", "4i", 0.2044, 0, 0.8438], ["Se", "4i", 0.0768, 0, 0.6563], ["Se", "4i", 0.2659, 0, 0.347], ["Se", "4i", 0.3339, 0, 0.0042], ["Se", "4i", 0.4183, 0, 0.6914]], "relaxed_in": "r²SCAN+rVV10", "starting_structure": "a calculated one from the Alexandria database"}, "values": {"sites": {"K": {"Vzz_1e21_V_per_m2": -1.34, "asymmetry": 0.9, "isotope": "39K", "quadrupole_coupling_size_MHz": 1.96, "highest_NQR_line_MHz": 1.1}, "Sc1": {"Vzz_1e21_V_per_m2": -0.54, "asymmetry": 0.39, "Vzz_axis": "at 56° to its shortest bond (to Se)", "isotope": "45Sc", "quadrupole_coupling_size_MHz": 2.89, "highest_NQR_line_MHz": 0.61}, "Sc2": {"Vzz_1e21_V_per_m2": -0.53, "asymmetry": 0.42, "Vzz_axis": "towards a neighbouring Se", "isotope": "45Sc", "quadrupole_coupling_size_MHz": 2.84, "highest_NQR_line_MHz": 0.598}, "Sc3": {"Vzz_1e21_V_per_m2": -0.95, "asymmetry": 0.32, "Vzz_axis": "towards a neighbouring Se", "isotope": "45Sc", "quadrupole_coupling_size_MHz": 5.06, "highest_NQR_line_MHz": 1.07}, "Se1": {"Vzz_1e21_V_per_m2": -3.42, "asymmetry": 0.63}, "Se2": {"Vzz_1e21_V_per_m2": 5.1, "asymmetry": 1.0}, "Se3": {"Vzz_1e21_V_per_m2": 1.69, "asymmetry": 0.38}, "Se4": {"Vzz_1e21_V_per_m2": 2.26, "asymmetry": 0.31}}}, "ground_state": {"method": "r²SCAN+rVV10", "program": "dft", "energy_above_hull_meV_per_atom": 5, "magnetic_order": "none"}, "notes_on_the_results": {"notes": ["Where the asymmetry is near 1, Vzz's sign and axis say little."]}, "run_times": {"this_property": ["r²SCAN+rVV10 single point with electric field gradients (14 atoms, 120 k-points): 12 s on 16 vCPUs (AMD EPYC)."]}}